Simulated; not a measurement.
{"formula": "Rh3CuIn4", "space_group": "I4/mmm", "property": "optical response and colour of a metal", "method": {"name": "r²SCAN", "program": "dft", "known_error": "In our tests on 21 metals, its reflectance near 633 nm missed the measured one by 4 percentage points in the median, but by 19 to 28 in copper, TiN and AuAl₂, and in an earlier test by 38 in VN."}, "notes": ["The spectrum is that of independent particles, without local fields or spin–orbit coupling. The free electrons' damping isn't calculated, but taken as 0.1 eV. The transitions between bands are smeared by 0.1 eV, and their lifetimes, which would smooth peaks and dips, are left out.", "A reflectance is a flat surface's at normal incidence, and the colour is that of its mirror reflection in daylight. They and ε are means over polarisations. The film is free-standing and has that mean ε, and the sunlight is AM1.5G. The sphere is far smaller than the wavelength, and a value for a range is a mean over photon energy.", "The lowest plasmon is taken as the first energy at which ε₁ rises through zero with an ε₂ under 2, or under 5 if that zero is sharp. The strongest peak of energy loss can lie far higher. Over 8 eV ε₁ often grazes zero, so the plasmon can be many eV wide, and another zero could have counted. Its energy hasn't been tested against measurement."], "values": {"unscreened_plasma_energy_of_free_electrons_eV": 4.78, "least_unscreened_plasma_energy_over_polarisations_eV": 4.62, "polarisation_of_plasmon_and_onset": "none, as they are those of the mean ε", "lowest_plasmon_eV": 12.46, "interband_onset_eV": null, "reflectance_percent": {"450 nm": 40, "550 nm": 41, "633 nm": 48, "650 nm": 50}, "permittivity_at_633_nm": {"ε1": -2.1, "ε2": 11}, "interband_ε2": {"0.5 eV": 70, "0.75 eV": 32, "1 eV": 29, "1.25 eV": 18, "1.5 eV": 15, "2 eV": 11, "3 eV": 11, "5 eV": 9.2}, "plasmonic_quality_−ε1/ε2_at_633_nm": 0.19, "colour_CIELAB": {"L*": 71, "a*": 5, "b*": 3, "C*": 6}, "sunlight_absorbed_by_an_opaque_piece_percent": 43, "daylight_through_a_10_nm_film_percent": 39, "width_of_hyperbolic_range_eV": 0.0, "absorption_of_a_small_sphere_in_water_um2_per_um3": {"400 to 700 nm": 20, "700 to 1350 nm": 7.3}, "mean_interband_ε2_from_800_to_2500_nm": 28}, "structure": {"cell": {"a": 4.398, "c": 13.67}, "sites": [["Rh", "2a", 0, 0, 0], ["Rh", "4e", 0, 0, 0.2459], ["Cu", "2b", 0, 0, 0.5], ["In", "8g", 0, 0.5, 0.1258]], "relaxed_in": "r²SCAN", "starting_structure": "a calculated one from the Alexandria database"}, "ground_state": {"method": "r²SCAN", "program": "dft", "energy_above_hull_meV_per_atom": 77, "magnetic_order": "none"}, "notes_on_the_results": {"notes": ["The free electrons' plasma energy is 4.78 eV (4.6 across c and 5.1 along c). The mean ε₁ first rises through zero at 2.19 eV, but with an ε₂ of 10 that is too damped to count as a plasmon. The lowest zero that is sharp, or has little loss, is the plasmon at 12.46 eV.", "Up to 8 eV, the mean ε₂ of the transitions between bands has a local peak of 12 at 5.7 eV. It is already over 1 at 0.3 eV, the lowest energy that is looked at, so no onset is given. A clear window, in which it stays under 1 just above the plasmon, is looked for only where the plasmon lies under 5 eV.", "At 633 nm, depending on the polarisation, it reflects 46% across c and 52% along c, a contrast of 6 points.", "The absorption of a small sphere of it in water has no strong, clear peak between 0.5 and 5 eV. The sphere's plasmon needs ε₁ near −3.5 and a small ε₂.", "From 3.10 eV to 3.78 eV, ε₁ is negative for one polarisation and positive for another, and that is the widest of several such stretches. But to count as hyperbolic it has to be larger in size than ε₂ in both, and no such range is 0.05 eV wide. Within that stretch it comes nearest at 3.44 eV, where ε is 2.9 + 8.4i across c and −1.2 + 11i along c."]}, "run_times": {"this_property": ["r²SCAN single point with independent-particle optics (8 atoms, 512 k-points, 117 bands, k·p interpolation between the k-points): 87 s on 4 vCPUs (AMD EPYC)."]}}